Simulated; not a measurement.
{"formula": "VCoB", "space_group": "Cmcm", "property": "electric field gradients and quadrupole couplings", "method": {"name": "r²SCAN", "program": "dft", "known_error": "In our tests on 74 crystals, none a known magnet or with a U, 83 quadrupole couplings lay typically 10% from the measured ones, but small ones can be far off, and in four salts with nearly degenerate d orbitals Fe's Mössbauer splittings were mostly 1.6 to 3 times too large."}, "notes": ["The gradients are for atoms at rest. Vzz is the tensor's principal value of largest size. A coupling is the size of eQVzz/h, for the isotope's tabulated quadrupole moment Q (Stone, IAEA, INDC(NDS)-0833, 2021).", "The gradients are those of the magnetic state, whose order, uneven filling of the orbitals or slight distortion can give a site a gradient or an asymmetry that the structure's symmetry forbids. Where it makes a site's atoms differ, the largest is given. An NQR line leaves out the hyperfine field of that order, which would split it.", "The remaining notes are on the crystal's structure and ground state.", "r²SCAN puts the magnetic metals Cr, Fe and Co too low in energy beside many of their compounds, so one that has been made can seem unstable, most of all where that element is among its competing phases.", "r²SCAN can give a metal moments that are too large, or that the real one lacks, and can choose the wrong order."], "caution": "Some of these results are doubtful; see the notes after them.", "structure": {"cell": {"a": 3.005, "b": 13.211, "c": 2.923}, "sites": [["V", "4c", 0, 0.0897, 0.25], ["Co", "4c", 0, 0.2979, 0.25], ["B", "4c", 0, 0.4646, 0.25]], "relaxed_in": "r²SCAN", "starting_structure": "a calculated one from the Alexandria database"}, "values": {"sites": {"V": {"Vzz_1e21_V_per_m2": 1.13, "asymmetry": 0.79, "isotope": "51V", "quadrupole_coupling_size_MHz": 1.42, "highest_NQR_line_MHz": 0.283}, "Co": {"Vzz_1e21_V_per_m2": -1.42, "asymmetry": 0.7, "isotope": "59Co", "quadrupole_coupling_size_MHz": 14.4, "highest_NQR_line_MHz": 2.93}, "B": {"Vzz_1e21_V_per_m2": 0.08, "asymmetry": 0.1, "Vzz_axis": "along b", "isotope": "11B", "quadrupole_coupling_size_MHz": 0.076, "highest_NQR_line_MHz": 0.038}}}, "ground_state": {"method": "r²SCAN", "program": "dft", "energy_above_hull_meV_per_atom": 75, "magnetic_order": "ferromagnetic"}, "notes_on_the_results": {"notes": ["By Löwdin's projections, B's p orbital along the axis of Vzz holds 0.98 electrons, and the two across it 0.91 each on average. These counts move charge from anions to cations, so they compare only between sites with like neighbours, and to about 0.03 electron. In our tests an imbalance of under 0.2 electron followed the gradient poorly.", "At V and Co, a coarser mesh of k-points may change the gradient by up to a quarter, or by 0.04 × 10²¹ V/m² where it is small."]}, "run_times": {"this_property": ["r²SCAN single point with electric field gradients, 2 runs (6 atoms, spin-polarised): 34 s (6,720 k-points) and 59 s (3,234 k-points) on 16 vCPUs.", "r²SCAN single point (6 atoms, 1,408 k-points, spin-polarised): 2.5 min on 4 vCPUs (Intel Xeon).", "Together these used 35 vCPU-minutes."]}}